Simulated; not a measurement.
{"formula": "CaLaAgTe3", "space_group": "P2_1/m", "property": "point defect", "of": {"defect": "N on Te's site", "site": ["Te", "2e", 0.5815, 0.25, 0.3374]}, "method": {"name": "DD-RSH-CAM supercell at one k-point, with the atoms held where r²SCAN+rVV10 left them after a search in PBEsol, and corrected for its size", "program": "VASP 6.6.1, with our DFT code for the band gap and the permittivities, and pydefect 0.10.1 for the correction", "known_error": "Four deep acceptors' levels were 0.4 to 1.2 eV deeper than measured."}, "notes": ["Only the nearest neighbours are listed, so longer bonds may be left out.", "The remaining notes are on the crystal's structure and ground state.", "r²SCAN+rVV10 puts Cu's and Ag's filled d levels too high, so such a compound's gap is typically 0.6 to 1.1 eV too narrow, and can close.", "With spin–orbit coupling a gap in r²SCAN+rVV10 is usually too narrow, so it needn't be nearer the real one than the gap without."], "caution": "Some of these results are doubtful; see the notes after them.", "structure": {"cell": {"a": 8.944, "b": 4.37, "c": 9.805, "beta": 102.97}, "sites": [["Ag", "2e", 0.0803, 0.25, 0.0794], ["Ca", "2e", 0.6685, 0.25, 0.6651], ["La", "2e", 0.1865, 0.25, 0.7419], ["Te", "2e", 0.0867, 0.25, 0.3697], ["Te", "2e", 0.5815, 0.25, 0.3374], ["Te", "2e", 0.7459, 0.25, 0.9963]], "relaxed_in": "r²SCAN+rVV10", "starting_structure": "a calculated one from the Alexandria database"}, "values": {"host_band_gap_eV": 1.38, "stable_charges": [1, -1], "transition_levels": [{"charges": "+1/-1", "above_valence_band_eV": 0.33, "below_conduction_band_eV": 1.05}]}, "ground_state": {"method": "r²SCAN+rVV10", "program": "our DFT code", "energy_above_hull_meV_per_atom": 21, "magnetic_order": "none"}, "notes_on_the_results": {"notes": ["Charges from +1 to −1 were calculated, in a supercell of 48 atoms whose images lie 11.7 Å apart. There, at one mean-value k-point, away from Γ, VASP relaxed twelve defect structures with PBEsol, and then, with r²SCAN+rVV10, the best at each charge that the defect held. A relaxation stops, often at its first step in the second functional, once it is predicted to gain under 4 meV more in the first or 8 meV in the second, and that gain is counted. One that runs out of steps may have up to 50 meV left. The size correction (after Kumagai and Oba) uses a static permittivity of 12.6 to 17.5 by axis. Of three sites it is on the one that is lowest at a charge of −1, by 0.40 and 0.53 eV in PBEsol. Its other charges were started only there, and on another site its levels may differ.", "VASP then ran DD-RSH-CAM on two of the defect's structures and on the perfect cell, with the atoms held. Those are the states that were stable in r²SCAN or might become so, and the hybrid hasn't tested any other charge. The valence-band top is the perfect cell's highest level, moved by r²SCAN's step from its k-point to the true top, and the gap of 1.4 eV is DD-RSH-CAM's by our DFT code. These values leave out spin–orbit coupling, which narrows the ground state's gap by 0.20 eV. DD-RSH-CAM's share of exact exchange falls from 100% at short range to 12% at long range, which is the inverse of the crystal's electronic permittivity, and is half way between at 0.4 Å.", "As the Fermi level rises through the gap, the defect's charge goes from +1 to −1. (+1/−1) lies 0.33 eV above the valence-band top and 1.05 eV below the conduction-band bottom. It takes more than one electron at once (negative U), and there the charge 0 lies 0.30 eV higher by a hydrogen-like estimate.", "Counting from the valence-band top, the study from r²SCAN+rVV10's energies, in HSE06's gap of 1.3 eV, has (+1/−1) at 0.11 eV. That puts (+1/−1) 1.14 eV below HSE06's conduction-band bottom.", "At a charge of −1, it has 2 La at 2.23 Å and 1 Ca at 2.32 Å, where Te had 3 Ca at 3.13 Å and 2 La at 3.23 Å (of which 2 Ca are now 3.98 Å away), and lies 0.9 Å off the site, and one Ca atom has moved 0.7 Å towards the defect's site. At a charge of +1, it has 1 Te at 2.06 Å and 2 La at 2.30 Å, where Te had 3 Ca at 3.13 Å and 2 La at 3.23 Å (of which 3 Ca are now 4.55 to 4.91 Å away), and lies 1.9 Å off the site.", "Much of the conduction-band bottom lies on La, whose 4f levels r²SCAN+rVV10 misplaces, so the defect's levels are less sure than usual."]}, "run_times": {"this_property": ["Our DFT code, r²SCAN DFPT permittivity and Born charges with their ground state (12 atoms, 72 k-points, further k-points of its own for the field's response): 1.7 min on 16 vCPUs (AMD EPYC).", "Our DFT code, RPA@r²SCAN dielectric matrix at one q-point with its ground state (12 atoms, 2 k-points, 1,558 empty bands, 150 eV screening cutoff): 26 s on 16 vCPUs (AMD EPYC).", "Our DFT code, DD-RSH-CAM single point, 2 runs (12 atoms, 48 k-points): 2.2 to 3.5 min each on 32 vCPUs (Intel Xeon).", "Our DFT code, DD-RSH-CAM's screened stand-in single point with band energies (12 atoms, 48 k-points, bands at 4 k-points): 3.6 min on 32 vCPUs (Intel Xeon).", "Our DFT code, r²SCAN single point, 2 runs (12 atoms): 14 s (24 k-points) and 23 s (100 k-points) on 4 vCPUs (AMD EPYC).", "Our DFT code, r²SCAN single point with band energies, 2 runs (12 atoms, 72 k-points): 11 s (bands at 33 k-points) and 19 s (bands at 124 k-points) on 16 vCPUs (AMD EPYC).", "Our DFT code, r²SCAN single point with band energies, 2 runs (12 atoms): 15 s (48 k-points, bands at 4 k-points) and 20 s (72 k-points, bands at 22 k-points) on 4 vCPUs.", "Our DFT code, HSE06 single point with band energies (12 atoms, 48 k-points, bands at 3 k-points): 2.3 min on 32 vCPUs (Intel Xeon).", "Our DFT code, HSE06 single point (12 atoms, 48 k-points): 97 s on 32 vCPUs (Intel Xeon).", "Our DFT code, r²SCAN DFPT Γ-point phonons, permittivity and Born charges with their ground state (12 atoms, 72 k-points, further k-points of its own for the field's response): 1.9 min on 16 vCPUs (AMD EPYC).", "pydefect, finite-size charge corrections, 14 runs: 2 to 3 s each on 4 vCPUs, summing to 31 s.", "Its runs, timed or not, include those on the perfect crystal, and the semilocal search for the defect's structures."]}}